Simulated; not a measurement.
{"material": "amorphous SiO₂/largely crystalline HfO₂ with an oxide layer of 75% Po and 25% Dy", "family": "dipole layers between amorphous silica and largely crystalline hafnia", "design": {"dopant": "Dy", "codopant": "Po", "share": 75}, "added_cations_1e14_per_cm2": {"Dy": 1.81, "Po": 5.44}, "method": "Learned potentials made this structure. NEP89 quenched the two films, and PET-MAD relaxed them, and then, with every mass set to 25 u, melted the middle of the stack at 5000 K, held it at 3200 K for 4.5 ps, cooled it to 1400 K in 9 ps and then to 100 K, and relaxed it. r²SCAN in our DFT code at 500 eV (PAW, Γ point, dipole correction) then relaxed it for up to 12 steps, towards 0.12 eV/Å. Atoms tagged 0 stayed where the potentials put them, and those tagged 2 moved as one body. The undoped stacks' and crystalline oxides' values were calculated beforehand in our DFT code, with the same PAW files. A threshold shift is the vacuum step of a blank, which is the same stack with a layer of HfO₂, less this stack's. The learned potential is poor for open 4f shells, so it melted Y in place of Dy, and only the DFT relaxation tells the two apart. There Dy is trivalent, with its 4f electrons held in the core, so their levels are left out of the gap.", "check_against_measurements": "This method missed its check: for six elements, differences between mean shifts were 0.32 V off, where 0.25 was allowed and predicting no change gives 0.44. That supports a large change's direction, and not its size. The other quantities are unchecked. Measured with Dy alone, in other stacks: about −0.25 V from a 1 nm cap, of which an unknown share reached the interface (Van Elshocht et al., Journal of Vacuum Science and Technology B 27, 209, 2009). No measured shift was compared for Po.", "limits": "There is no silicon channel, gate metal or fixed charge, and the layer was put at the interface by hand. The potentials have no explicit long-range electrostatics. PET-MAD's energies favour large dipoles more than r²SCAN's do, so it probably exaggerates differences between layers. The slab's free faces can set its gap. The melt's height is fixed by an assumed volume for each oxide, which the added thickness mostly repeats.", "note": "This is one small glass. Its step scatters from glass to glass by 0.6 to 1.2 V, depending on the layer, so only the mean of many is a prediction. A state's shares are as our DFT code divides it among the atoms, and another division would give other shares.", "caution": "Some of these results are doubtful; see the notes after them.", "zero_of_the_shifts": "The blank only adds HfO₂ to HfO₂, which should shift nothing, yet its vacuum step lies 0.26 ± 0.05 V from that of the stack with no layer, for an unknown cause. So the zero of these shifts is unsure by about that much, and those from the blank were mostly more negative than the measured ones.", "threshold_shift_of_all_cells_V": {"mean": -0.756, "standard_error": 0.068, "cells": 127, "mean_from_the_stack_with_no_layer": -0.495}, "r2SCAN": {"vacuum_step_hafnia_less_silica_eV": 1.002, "slab_gap_eV": 1.601, "highest_filled_state_shares": {"Si": 0.0, "O": 0.96, "Hf": 0.04, "Po": 0.0, "Dy": 0.0}, "lowest_empty_state_shares": {"Si": 0.02, "O": 0.46, "Hf": 0.01, "Po": 0.51, "Dy": 0.0}, "threshold_shift_V": -2.249, "largest_force_left_eV_per_angstrom": 0.488, "dopants": {"Dy": {"effective_coordination_number": 5.58, "oxygen_bond_angstrom": 2.28, "share_of_its_oxygens_on_Si": 0.27, "share_of_its_oxygens_on_Hf": 0.91}, "Po": {"effective_coordination_number": 3.77, "oxygen_bond_angstrom": 2.077, "share_of_its_oxygens_on_Si": 0.4, "share_of_its_oxygens_on_Hf": 0.5}}, "Si_O_Si_bridges": 40, "oxygens_on_one_Si": 16, "O_O_bonds": 0}, "structure_from_the_learned_potentials": {"cell_angstrom": [10.5, 10.5, 30.0], "elements": "Si O O O O O O Si O Si O O Si O Si Si O O O O O O O Si O Si Si Si O Si O O Si O Si O O O Si Si O O O O O O Si Si O O O O O O Si Si O O O O O Si Si O O O O Si O Si O Si Hf O O Hf O O Hf Hf Hf O O Hf O O Hf O O O O O O Hf Hf O O Hf O O O O O O O O Hf O O Hf O O Hf Hf O O Hf O O O O O O Hf O Hf O O O Hf O O O Hf Hf Hf Hf O O O O O Hf Hf O O O Po O O O Po O O O Po O O O O O Po Po Po O Dy Dy", "tags": "11101010101011101001100101010110001111101001011000011100110100110100000121111222111222112121221211121112111222122122121122212111121221212121222211111111111111111111111", "positions_angstrom": [[5.64, 5.277, 10.014], [4.304, 9.513, 10.036], [5.149, 3.897, 13.479], [4.388, 4.452, 6.274], [4.842, 4.141, 10.836], [7.135, 4.186, 6.207], [1.338, 10.325, 11.513], [8.097, 5.47, 6.583], [6.812, 9.898, 12.604], [2.338, 1.19, 6.019], [6.054, 1.147, 9.994], [5.652, 2.505, 7.652], [5.184, 8.161, 9.73], [7.18, 5.372, 10.546], [7.125, 3.967, 17.621], [0.326, 8.301, 8.644], [8.323, 7.769, 12.061], [5.387, 7.601, 8.252], [7.51, 8.94, 7.185], [4.647, 9.973, 14.21], [0.308, 2.293, 12.508], [2.685, 3.723, 7.987], [7.8, 0.941, 7.776], [10.179, 1.517, 15.919], [9.202, 10.196, 5.63], [5.622, 0.296, 13.254], [0.176, 9.542, 5.961], [4.102, 4.199, 12.293], [9.549, 5.746, 5.882], [4.529, 0.618, 10.383], [9.63, 5.882, 10.588], [5.148, 8.707, 5.99], [6.307, 1.23, 8.424], [0.181, 9.492, 7.576], [1.64, 8.767, 11.231], [4.779, 6.663, 10.312], [9.54, 8.3, 9.657], [3.002, 8.218, 11.918], [8.566, 4.963, 9.754], [5.132, 10.328, 6.246], [4.874, 1.41, 16.657], [1.743, 5.409, 6.046], [5.978, 4.854, 8.488], [8.873, 1.643, 14.904], [0.517, 6.892, 7.854], [3.449, 1.6, 9.68], [3.996, 7.238, 12.736], [0.481, 6.482, 6.28], [0.49, 7.967, 5.494], [2.345, 2.781, 5.561], [3.814, 0.568, 5.701], [6.628, 8.542, 10.346], [1.621, 8.494, 9.612], [2.829, 3.196, 12.271], [2.765, 4.144, 6.416], [6.256, 7.944, 6.922], [8.939, 3.407, 9.897], [5.608, 7.579, 12.588], [8.501, 5.274, 8.158], [4.591, 0.808, 12.023], [6.557, 0.323, 5.584], [7.849, 10.387, 6.514], [6.849, 8.425, 11.941], [0.437, 7.789, 11.839], [1.267, 0.123, 5.389], [1.023, 2.636, 9.684], [5.297, 0.058, 7.872], [2.272, 2.344, 8.732], [1.971, 1.234, 7.602], [5.749, 4.013, 7.098], [7.004, 6.656, 6.303], [9.554, 7.437, 11.051], [9.942, 2.191, 24.176], [7.518, 2.523, 18.259], [10.4, 5.961, 19.425], [1.751, 5.686, 20.282], [8.906, 8.597, 20.052], [3.545, 3.94, 24.602], [2.102, 7.439, 23.08], [4.693, 5.688, 24.168], [3.856, 5.397, 17.945], [1.129, 9.369, 18.627], [3.699, 7.482, 14.31], [9.941, 5.69, 24.184], [5.942, 5.689, 22.584], [5.984, 0.438, 24.55], [0.017, 4.422, 17.841], [1.978, 3.805, 20.947], [8.793, 7.442, 24.611], [2.496, 7.242, 18.76], [8.796, 0.447, 24.61], [1.99, 4.72, 18.416], [8.794, 3.939, 24.606], [4.691, 9.186, 24.174], [8.239, 7.778, 15.762], [0.692, 9.184, 22.599], [7.374, 9.459, 15.57], [9.577, 9.905, 18.738], [8.214, 1.987, 12.018], [0.736, 3.942, 24.549], [7.085, 7.292, 21.023], [10.494, 2.977, 16.498], [7.276, 4.178, 20.83], [3.22, 9.187, 22.786], [0.628, 5.748, 16.256], [7.426, 10.073, 18.492], [2.869, 1.096, 16.638], [8.472, 2.192, 22.787], [0.736, 0.44, 24.549], [7.358, 7.441, 23.077], [7.252, 0.436, 20.98], [3.544, 7.438, 24.601], [9.943, 9.19, 24.186], [5.972, 5.643, 20.39], [8.471, 9.193, 22.8], [3.216, 5.689, 22.785], [4.914, 3.047, 15.302], [0.699, 2.189, 22.593], [6.526, 6.851, 15.486], [2.138, 1.729, 18.341], [0.69, 5.693, 22.597], [3.223, 2.188, 22.792], [5.985, 3.945, 24.549], [1.246, 2.057, 20.114], [3.545, 0.437, 24.605], [6.619, 9.229, 20.222], [10.209, 3.248, 19.422], [2.208, 0.403, 20.887], [10.048, 0.823, 19.997], [7.359, 0.442, 23.082], [2.118, 7.51, 21.063], [8.47, 5.692, 22.796], [5.984, 7.435, 24.545], [8.581, 6.885, 19.166], [7.356, 3.942, 23.077], [2.723, 9.133, 20.132], [4.691, 2.189, 24.181], [8.43, 4.991, 17.767], [5.945, 2.195, 22.598], [3.696, 6.982, 16.709], [0.735, 7.441, 24.558], [5.945, 9.185, 22.592], [2.107, 3.938, 23.076], [2.108, 0.438, 23.078], [3.141, 2.142, 14.852], [3.084, 9.597, 16.725], [1.049, 0.841, 15.358], [5.008, 8.342, 15.634], [9.76, 7.446, 14.522], [9.187, 7.928, 17.529], [3.524, 5.709, 12.493], [2.114, 1.427, 13.073], [5.795, 4.56, 18.378], [4.002, 5.574, 20.025], [3.872, 4.18, 16.429], [9.911, 1.781, 10.713], [9.399, 4.62, 14.064], [6.618, 6.913, 18.796], [6.798, 3.526, 16.064], [9.496, 0.518, 17.004], [4.65, 9.226, 19.838], [0.442, 5.843, 14.249], [1.767, 8.03, 17.06], [7.939, 3.03, 13.68], [6.256, 1.53, 14.138], [8.294, 2.263, 20.29], [7.134, 0.85, 16.708]]}, "structure_after_r2SCAN": {"cell_angstrom": [10.5, 10.5, 30.0], "elements": "Si O O O O O O Si O Si O O Si O Si Si O O O O O O O Si O Si Si Si O Si O O Si O Si O O O Si Si O O O O O O Si Si O O O O O O Si Si O O O O O Si Si O O O O Si O Si O Si Hf O O Hf O O Hf Hf Hf O O Hf O O Hf O O O O O O Hf Hf O O Hf O O O O O O O O Hf O O Hf O O Hf Hf O O Hf O O O O O O Hf O Hf O O O Hf O O O Hf Hf Hf Hf O O O O O Hf Hf O O O Po O O O Po O O O Po O O O O O Po Po Po O Dy Dy", "tags": "11101010101011101001100101010110001111101001011000011100110100110100000121111222111222112121221211121112111222122122121122212111121221212121222211111111111111111111111", "positions_angstrom": [[5.66, 5.276, 10.023], [4.265, 9.509, 9.993], [5.034, 3.83, 13.607], [4.388, 4.452, 6.274], [4.972, 4.117, 10.911], [7.135, 4.186, 6.207], [1.457, 10.335, 11.514], [8.097, 5.47, 6.583], [6.666, 9.802, 12.767], [2.338, 1.19, 6.019], [6.05, 1.125, 9.995], [5.652, 2.505, 7.652], [5.142, 8.142, 9.738], [7.198, 5.467, 10.518], [6.824, 3.938, 17.843], [0.326, 8.301, 8.644], [8.289, 7.787, 12.053], [5.387, 7.601, 8.252], [7.51, 8.94, 7.185], [4.326, 9.912, 14.18], [0.378, 2.312, 12.558], [2.685, 3.723, 7.987], [7.8, 0.941, 7.776], [9.872, 1.457, 16.211], [9.202, 10.196, 5.63], [5.434, 0.198, 13.352], [0.176, 9.542, 5.961], [4.13, 4.147, 12.317], [9.549, 5.746, 5.882], [4.513, 0.604, 10.375], [9.653, 5.948, 10.585], [5.148, 8.707, 5.99], [6.307, 1.23, 8.424], [0.181, 9.492, 7.576], [1.657, 8.767, 11.236], [4.747, 6.628, 10.282], [9.526, 8.341, 9.643], [3.009, 8.14, 11.859], [8.588, 5.019, 9.77], [5.132, 10.328, 6.246], [4.55, 1.365, 16.754], [1.743, 5.409, 6.046], [5.978, 4.854, 8.488], [8.662, 1.514, 15.064], [0.517, 6.892, 7.854], [3.467, 1.612, 9.656], [3.926, 7.152, 12.759], [0.481, 6.482, 6.28], [0.49, 7.967, 5.494], [2.345, 2.781, 5.561], [3.814, 0.568, 5.701], [6.541, 8.537, 10.436], [1.609, 8.476, 9.617], [2.907, 3.088, 12.168], [2.765, 4.144, 6.416], [6.256, 7.944, 6.922], [8.951, 3.464, 9.988], [5.558, 7.455, 12.656], [8.501, 5.274, 8.158], [4.533, 0.758, 12.017], [6.557, 0.323, 5.584], [7.849, 10.387, 6.514], [6.772, 8.366, 12.032], [0.385, 7.899, 11.871], [1.267, 0.123, 5.389], [1.012, 2.587, 9.685], [5.297, 0.058, 7.872], [2.272, 2.344, 8.732], [1.971, 1.234, 7.602], [5.749, 4.013, 7.098], [7.004, 6.656, 6.303], [9.532, 7.5, 11.054], [9.607, 2.15, 24.418], [7.154, 2.502, 18.537], [10.17, 5.932, 19.632], [1.54, 5.634, 20.504], [8.597, 8.606, 20.392], [3.209, 3.898, 24.844], [1.767, 7.397, 23.322], [4.358, 5.646, 24.41], [3.562, 5.424, 18.084], [0.804, 9.354, 18.952], [3.48, 7.365, 14.291], [9.605, 5.649, 24.426], [5.607, 5.648, 22.826], [5.649, 0.396, 24.792], [-0.285, 4.393, 18.097], [1.671, 3.762, 21.162], [8.458, 7.4, 24.853], [2.318, 7.289, 18.974], [8.461, 0.406, 24.852], [1.728, 4.736, 18.559], [8.458, 3.897, 24.848], [4.356, 9.144, 24.416], [7.684, 7.63, 16.33], [0.357, 9.142, 22.841], [6.876, 9.319, 15.973], [9.248, 9.888, 19.048], [8.241, 2.009, 12.171], [0.4, 3.9, 24.791], [6.78, 7.225, 21.248], [10.132, 2.955, 16.722], [6.972, 4.181, 21.029], [2.885, 9.146, 23.028], [0.203, 5.77, 16.469], [7.101, 10.044, 18.765], [2.502, 1.088, 16.847], [8.136, 2.15, 23.029], [0.401, 0.399, 24.791], [7.022, 7.399, 23.319], [6.934, 0.414, 21.218], [3.209, 7.397, 24.843], [9.608, 9.148, 24.428], [5.666, 5.608, 20.616], [8.135, 9.151, 23.042], [2.881, 5.647, 23.027], [4.648, 2.997, 15.462], [0.364, 2.148, 22.835], [5.965, 6.75, 15.862], [1.82, 1.702, 18.559], [0.355, 5.652, 22.839], [2.888, 2.146, 23.034], [5.65, 3.904, 24.791], [0.931, 2.018, 20.39], [3.21, 0.395, 24.847], [6.309, 9.189, 20.517], [9.901, 3.216, 19.643], [1.908, 0.391, 21.13], [9.727, 0.814, 20.28], [7.023, 0.4, 23.324], [1.782, 7.453, 21.296], [8.134, 5.65, 23.038], [5.649, 7.394, 24.787], [8.342, 6.86, 19.58], [7.02, 3.9, 23.319], [2.434, 9.103, 20.465], [4.356, 2.147, 24.423], [8.13, 4.958, 17.951], [5.61, 2.154, 22.84], [3.219, 6.95, 16.756], [0.399, 7.399, 24.8], [5.61, 9.143, 22.834], [1.771, 3.897, 23.318], [1.772, 0.396, 23.32], [2.818, 2.158, 14.938], [2.738, 9.588, 16.955], [0.758, 0.758, 15.768], [4.553, 8.279, 15.756], [8.981, 7.31, 14.841], [8.954, 7.915, 17.905], [3.49, 5.628, 12.445], [2.182, 1.424, 13.049], [5.497, 4.592, 18.557], [3.702, 5.549, 20.182], [3.657, 4.172, 16.576], [9.893, 1.867, 10.823], [9.214, 4.457, 14.081], [6.429, 6.935, 18.967], [6.52, 3.427, 16.283], [9.114, 0.509, 17.294], [4.347, 9.17, 20.111], [-0.083, 5.948, 14.515], [1.392, 8.066, 17.394], [7.741, 2.887, 13.878], [6.024, 1.431, 14.245], [7.966, 2.235, 20.571], [6.791, 0.803, 17.026]]}, "notes_on_the_results": {"known_limit": "Where our DFT code holds a lanthanide's 4f shell in the core, it uses pslibrary's PAW files with an added f projector. That projector was set by agreement with VASP, so a repeat in VASP isn't wholly independent. "}, "run_times": ["melt and quench of 2 cells with the learned potential PET-MAD, 64 runs (167 atoms): 2,096 to 4,806 s each on 4 vCPUs (AMD EPYC, Intel Xeon).", "r²SCAN relaxation in our DFT code, 128 runs (167 atoms): 538 to 2,374 s each on 16 vCPUs (AMD EPYC, Intel Xeon).", "HSE06 single point in our DFT code, 4 runs (167 atoms): 766 to 1,958 s each on 16 vCPUs (AMD EPYC, Intel Xeon)."]}